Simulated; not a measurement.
{"material": "ZrO2 with Ca on 6.25% of the cation sites and compensating vacancies on 3.12% of the O sites, as a (111) film at +2% biaxial strain", "series": ["ZrO2 with n Ca on cation sites and n anion vacancies, in a cell of 32 formula units, as a (111) film at +2% strain: the number n changes", "Fluorite oxides with 2 Ca on cation sites and 2 anion vacancies, in a cell of 32 formula units, as a (111) film at +2% strain: the host changes", "ZrO2 with 2 X on cation sites and 2 anion vacancies, in a cell of 32 formula units, as a (111) film at +2% strain: the element X changes", "ZrO2 with 2 Ca on cation sites and 2 anion vacancies, in a cell of 32 formula units, as a (111) film: the strain changes"], "method": "Plane-wave PAW DFT in our DFT code, with static nuclei, in a neutral periodic cell of 32 formula units, Zr30Ca2O62. Structures were searched with the learned potential PET-MAD, which also proposed the steps, and relaxed on r²SCAN+rVV10's forces at the k-point (¼, ¼, ¼). Values in r²SCAN, PBEsol and LDA are each relaxed again in that functional, on its own lattice, and HSE06's are single points on the r²SCAN+rVV10 structures. Energies, gaps and charges are taken on four k-points that include Γ, after a search for lower electronic states, which also tries spin in the main method, and in the others if the gap is narrow. A gap is between the last filled and the first empty level there, a defect's included. The smooth cutoff is centred at 570 eV, or 510 eV in HSE06. The film is a bulk cell with no surfaces, whose plane is held at this strain from the same composition's stress-free polar phase (positive is tensile). It can stretch and shear out of that plane. The polar phase's long axis is a, its polar and spacer layers alternate along b, and its polar axis is c. Space groups are those of the pure oxides. Each phase was tested for a plateau by relaxing its atoms further, towards 0.001 eV/Å, and then its cell if they moved, and any fall of over 0.5 meV per formula unit was kept. The cations are in one fixed quasi-random arrangement. Coordinations are Hoppe's effective ones, with their weighted bond lengths. PET-MAD tried each compensating vacancy or guest anion on each site in turn, separately in each stress-free phase. With several such vacancies that reaches only a few of their arrangements, so a phase's lowest one may lie several to tens of meV per formula unit under the one that is given. The search for the tetragonal phase leans against forms in which Hf and Zr lose their eighth bond, and of two searches for a sevenfold phase, one that keeps it whole is preferred to one that half collapses. Each rival phase is clamped to the same plane, in the lowest of the orientations that fit it best. The polar phase has the film's named orientation, and is listed again in its own lowest one, which is the fair match for its rivals. Lattices are in the first one's axes. The orientations that are tried follow the pure phase's shape and symmetry, so with dopants or vacancies an untried one can lie lower. The other methods keep the main one's orientations, which needn't be their lowest, as the functionals differ in how far they favour a denser one. A phase that wasn't found may last in an orientation that fits less well. Two cells' levels are lined up by the mean electrostatic potential at their O atoms. There is no vibrational, surface or interface energy.", "known_errors": ["The checks against measurements give mean differences, for r²SCAN+rVV10 unless another method is named. Our marks were set beforehand. A value's is in brackets, and changes between compositions or stresses have to be within 50% of their size, with 80% going the right way.", "The polar phase's lattice constants, against measured ones of HfO2 with Ce, Y or Zr and of ZrO2: 0.6% off on 16 values (mark 1%). This met our marks.", "The HSE06 gap, against a film of Hf0.5Zr0.5O2: 6% too high on 1 value (mark 10%). This met our marks.", "The tetragonal phase's energy over the monoclinic's at 0 K, against the heats of that change in hot HfO2 and ZrO2: 28% too high on 2 values (mark 30%); the change is 98% off. This missed our marks.", "Whether the dopants with which one lab found a high remanent polarisation (Y, La, Sr, Ba, Nd, Sm and Er) favour polar over monoclinic HfO2, at 6.25%, more than those with a low one (Al, Ga, In, Mg, Co and Ni): 42 of 42 pairs go the right way. This met our marks. The order within either group wasn't tested.", "Which way HfO2's phases move with more Y, Sr, Ba, Mg or Ce, against experiment: 5 of 6 go the right way. This met our marks. The wrong one is Mg's.", "Other dopants weren't checked, nor the effects of vacancies or strain.", "VASP's r²SCAN+rVV10 differs by 6% on 23 energies (of 36 meV per formula unit on average).", "In undoped crystals, on 33 energies (of 47 meV per formula unit on average), the differences from the RPA are 6% for r²SCAN+rVV10, 33% for r²SCAN, 13% for PBEsol, 35% for LDA and 50% for HSE06.", "A doped cell's stress-free phases are searched twice, the second time harder. So a lower form may remain.", "Another quasi-random arrangement of the dopants changed 84 energies between phases by 24% on average, and 28 meV per formula unit at most."], "doubts": ["Some of these results are doubtful; see the notes after them."], "energy_over_the_monoclinic_phase_meV_per_formula_unit": {"antipolar orthorhombic (Pbca)": {"r²SCAN+rVV10": -27.8, "r²SCAN": -20.8, "PBEsol": -17.3, "HSE06": -19.0, "methods_agree_on_the_sign": "yes among these, but there is no value in LDA"}, "tetragonal (P4₂/nmc)": {"r²SCAN+rVV10": -48.0, "r²SCAN": -39.8, "PBEsol": -37.9, "HSE06": -41.3, "methods_agree_on_the_sign": "yes among these, but there is no value in LDA"}}, "lowest_of_these": {"r²SCAN+rVV10": "tetragonal", "r²SCAN": "tetragonal", "PBEsol": "tetragonal", "HSE06": "tetragonal"}, "phases": {"polar orthorhombic (Pca2₁)": {"search": "PET-MAD relaxed 1 start, of which 0 kept this phase, and r²SCAN+rVV10 refined 1.", "not_found": "In r²SCAN+rVV10 it relaxed to a structure nearer to the tetragonal phase. It ended 0.30 Å rms from the pure tetragonal phase, with 1 atom over 0.7 Å from its sites, and 23% of the way to the antipolar phase. That end lies at -36.4 meV per formula unit from the monoclinic phase."}, "monoclinic (P2₁/c)": {"search": "PET-MAD relaxed 23 starts, of which 19 kept this phase, and r²SCAN+rVV10 refined 3.", "r²SCAN+rVV10": {"a_b_c_A": [5.151, 5.339, 5.015], "angles_deg": [90.8, 94.5, 90.3], "volume_per_cation_site_A3": 34.37, "by_element": {"Ca": {"coordination": 5.8, "bond_A": 2.271, "bader_charge_e": 1.57}, "Zr": {"coordination": 6.5, "bond_A": 2.135, "bader_charge_e": 2.67}, "O": {"coordination": 3.3, "bond_A": 2.138, "bader_charge_e": -1.34}}, "mean_stress_in_the_plane_GPa": -1.6}, "r²SCAN": {"a_b_c_A": [5.174, 5.347, 5.027], "angles_deg": [90.8, 94.5, 90.3]}, "PBEsol": {"a_b_c_A": [5.138, 5.33, 4.999], "angles_deg": [90.8, 94.6, 90.2]}, "gap_eV": {"r²SCAN+rVV10": 3.79, "r²SCAN": 3.89, "PBEsol": 3.43, "HSE06": 4.93}, "lowest_sites_found": [{"what": "anion vacancy", "bonded_sites": ["Ca", "Zr", "Zr"], "nearest_dopant_A": 2.0, "nearest_vacancy_A": 5.9}, {"what": "anion vacancy", "bonded_sites": ["Ca", "Zr", "Zr"], "nearest_dopant_A": 2.0, "nearest_vacancy_A": 5.9}]}, "antipolar orthorhombic (Pbca)": {"search": "PET-MAD relaxed 22 starts, of which 22 kept this phase, and r²SCAN+rVV10 refined 4.", "r²SCAN+rVV10": {"a_b_c_A": [5.291, 5.161, 5.1], "angles_deg": [91.9, 91.9, 90.7], "volume_per_cation_site_A3": 34.78, "by_element": {"Ca": {"coordination": 6.2, "bond_A": 2.361, "bader_charge_e": 1.6}, "Zr": {"coordination": 6.5, "bond_A": 2.15, "bader_charge_e": 2.68}, "O": {"coordination": 3.3, "bond_A": 2.154, "bader_charge_e": -1.35}}, "mean_stress_in_the_plane_GPa": 5.8}, "r²SCAN": {"a_b_c_A": [5.304, 5.173, 5.113], "angles_deg": [91.9, 91.9, 90.8]}, "PBEsol": {"a_b_c_A": [5.278, 5.148, 5.088], "angles_deg": [91.9, 91.9, 90.7]}, "gap_eV": {"r²SCAN+rVV10": 4.11, "r²SCAN": 4.13, "PBEsol": 3.63, "HSE06": 5.23}, "lowest_sites_found": [{"what": "anion vacancy", "bonded_sites": ["Ca", "Zr", "Zr"], "nearest_dopant_A": 2.1, "nearest_vacancy_A": 6.7}, {"what": "anion vacancy", "bonded_sites": ["Ca", "Zr", "Zr"], "nearest_dopant_A": 2.0, "nearest_vacancy_A": 6.7}]}, "tetragonal (P4₂/nmc)": {"search": "PET-MAD relaxed 27 starts, of which 27 kept this phase, and r²SCAN+rVV10 refined 4.", "r²SCAN+rVV10": {"a_b_c_A": [5.143, 5.159, 5.192], "angles_deg": [90.9, 92.5, 92.4], "volume_per_cation_site_A3": 34.37, "by_element": {"Ca": {"coordination": 7.0, "bond_A": 2.388, "bader_charge_e": 1.6}, "Zr": {"coordination": 6.5, "bond_A": 2.15, "bader_charge_e": 2.69}, "O": {"coordination": 3.4, "bond_A": 2.161, "bader_charge_e": -1.35}}, "mean_stress_in_the_plane_GPa": 3.4, "rms_shift_from_the_pure_phase_A": 0.28, "share_of_Hf_and_Zr_with_eight_bonds_of_those_that_vacancies_allow": 0.4}, "r²SCAN": {"a_b_c_A": [5.153, 5.173, 5.209], "angles_deg": [90.8, 92.6, 92.5]}, "PBEsol": {"a_b_c_A": [5.13, 5.148, 5.174], "angles_deg": [90.9, 92.6, 92.4]}, "gap_eV": {"r²SCAN+rVV10": 4.38, "r²SCAN": 4.4, "PBEsol": 3.87, "HSE06": 5.5}, "lowest_sites_found": [{"what": "anion vacancy", "bonded_sites": ["Ca", "Zr", "Zr", "Zr"], "nearest_dopant_A": 2.0, "nearest_vacancy_A": 5.9}, {"what": "anion vacancy", "bonded_sites": ["Zr", "Zr", "Zr", "Zr"], "nearest_dopant_A": 4.4, "nearest_vacancy_A": 5.9}]}, "best-oriented polar": {"search": "PET-MAD relaxed 6 starts, of which 0 kept this phase, and r²SCAN+rVV10 refined 1.", "not_found": "In r²SCAN+rVV10 it relaxed to a structure nearer to the tetragonal phase. It ended 0.30 Å rms from the pure tetragonal phase, with 1 atom over 0.7 Å from its sites, and 23% of the way to the antipolar phase. That end lies at -36.4 meV per formula unit from the monoclinic phase."}, "non-polar orthorhombic (Pbcn)": {"not_found": "It wasn't found without stress, so it wasn't tried as a film."}}, "r²SCAN+rVV10_structure_of_the_polar_start's_end": {"cell_A": [[10.418, -0.123, -0.188], [-0.232, 10.263, -0.188], [-0.232, -0.123, 10.285]], "fractional_positions": {"Ca": "0.0030 0.0186 0.0153; 0.2437 0.5063 0.2544", "Zr": "0.0236 0.0104 0.5064; 0.0127 0.2537 0.2692; 0.9854 0.2580 0.7822; 0.0005 0.5244 0.0149; 0.0108 0.5063 0.5019; 0.0078 0.7652 0.2618; 0.0100 0.7348 0.7487; 0.2531 0.0034 0.2512; 0.2380 0.9918 0.7590; 0.2647 0.2373 0.9955; 0.2617 0.2520 0.5001; 0.2311 0.4832 0.7658; 0.2551 0.7427 0.9938; 0.2558 0.7517 0.5096; 0.4966 0.9914 0.0080; 0.4960 0.0167 0.5041; 0.5013 0.2609 0.2643; 0.5071 0.2537 0.7696; 0.4823 0.5059 0.0011; 0.4919 0.5096 0.5202; 0.4975 0.7434 0.2664; 0.5273 0.7547 0.7593; 0.7560 0.0035 0.2598; 0.7488 0.0077 0.7461; 0.7389 0.2325 0.0091; 0.7602 0.2440 0.4993; 0.7388 0.5058 0.2887; 0.7479 0.5017 0.7655; 0.7346 0.7329 0.0309; 0.7513 0.7616 0.5099", "O": "0.1590 0.1607 0.1392; 0.1197 0.1254 0.3773; 0.1700 0.1194 0.6197; 0.1204 0.1307 0.8660; 0.0513 0.4045 0.1563; 0.1359 0.3765 0.4067; 0.0795 0.3774 0.6576; 0.1356 0.3766 0.9117; 0.1274 0.6596 0.1206; 0.1024 0.6376 0.3870; 0.1511 0.6281 0.6329; 0.1120 0.6151 0.8747; 0.0933 0.9057 0.1660; 0.1612 0.8836 0.3925; 0.1017 0.8714 0.6337; 0.1317 0.8671 0.8814; 0.4105 0.1309 0.1281; 0.3664 0.1362 0.3770; 0.4161 0.1654 0.6145; 0.3661 0.1133 0.8783; 0.3838 0.3761 0.1172; 0.4008 0.3808 0.3796; 0.3304 0.4134 0.6114; 0.3759 0.3656 0.8635; 0.3853 0.6421 0.1234; 0.3652 0.6435 0.3890; 0.4089 0.6599 0.6294; 0.3584 0.6113 0.8815; 0.3332 0.8993 0.0983; 0.4086 0.8966 0.3518; 0.3497 0.9149 0.6061; 0.3987 0.8639 0.8614; 0.6525 0.0850 0.1128; 0.6190 0.1308 0.3696; 0.6525 0.1298 0.6226; 0.6102 0.1205 0.8736; 0.6666 0.3406 0.1752; 0.6431 0.3874 0.4257; 0.5792 0.4090 0.6740; 0.6274 0.3737 0.9178; 0.6275 0.5968 0.1397; 0.6101 0.6293 0.3879; 0.6617 0.6364 0.6396; 0.6105 0.6232 0.8861; 0.5833 0.8441 0.1168; 0.6561 0.8763 0.3762; 0.6051 0.8849 0.6257; 0.6757 0.8738 0.8831; 0.8829 0.1646 0.1413; 0.8727 0.1201 0.3895; 0.9100 0.1085 0.6407; 0.8558 0.1229 0.8826; 0.8856 0.3750 0.3795; 0.8222 0.3429 0.6663; 0.8785 0.3836 0.9127; 0.8747 0.6110 0.1553; 0.8560 0.6209 0.4180; 0.9070 0.5821 0.6615; 0.8680 0.6598 0.8998; 0.8459 0.8713 0.1394; 0.9038 0.8705 0.4027; 0.8530 0.8497 0.6753"}}, "notes_on_the_results": {"doubts": ["In LDA the stress-free polar phase wasn't kept, so it has no film.", "The cell that is listed as tetragonal is so only on average. It has distorted with the cell's own period, and only 40% of the Hf and Zr that could have eight bonds keep them. An undistorted tetragonal phase would lie higher."]}, "run_times": ["one phase's search with PET-MAD, and its r²SCAN+rVV10 relaxations in our DFT code, 5 runs (94 atoms): 1,024 to 2,749 s each on 4 vCPUs (AMD EPYC).", "one phase's search with PET-MAD, and its r²SCAN+rVV10 relaxations in our DFT code, 5 runs (94 atoms): 1,686 to 4,144 s each on 8 vCPUs (AMD EPYC).", "tighter r²SCAN+rVV10 relaxations of the phases in our DFT code, 4 runs (94 atoms): 50 to 83 s each on 8 vCPUs (AMD EPYC 9755, Intel Xeon).", "one phase's r²SCAN+rVV10 relaxations in our DFT code as a clamped film, with starts and steps from PET-MAD, 5 runs (94 atoms): 139 to 780 s each on 8 vCPUs (AMD EPYC, AMD EPYC 9755, Intel Xeon).", "r²SCAN+rVV10 single points in our DFT code, with a search for lower electronic states and Bader charges (94 atoms): 1,063 s on 8 vCPUs (AMD EPYC 9755).", "the phases, bands and saddle relaxed again in r²SCAN, in our DFT code, with steps from PET-MAD (94 atoms): 186 s on 8 vCPUs (AMD EPYC 9755).", "tighter r²SCAN relaxations of the phases in our DFT code (94 atoms): 149 s on 8 vCPUs (AMD EPYC 9755).", "r²SCAN single points in our DFT code, with a search for lower electronic states (94 atoms): 232 s on 8 vCPUs (AMD EPYC 9755).", "the phases, bands and saddle relaxed again in PBEsol, in our DFT code, with steps from PET-MAD (94 atoms): 135 s on 8 vCPUs (AMD EPYC 9755).", "tighter PBEsol relaxations of the phases in our DFT code (94 atoms): 131 s on 8 vCPUs (AMD EPYC 9755).", "PBEsol single points in our DFT code, with a search for lower electronic states (94 atoms): 57 s on 8 vCPUs (AMD EPYC 9755).", "the phases, bands and saddle relaxed again in LDA, in our DFT code, with steps from PET-MAD (94 atoms): 162 s on 8 vCPUs (AMD EPYC 9755).", "HSE06 single points in our DFT code, with a search for lower electronic states (94 atoms): 24 s on one H100."]}